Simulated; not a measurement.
{"formula": "CdGaON", "space_group": "Pca2_1", "property": "point defect", "of": {"defect": "C on N's site"}, "method": {"name": "HSE06 supercell at one k-point, with the atoms held where r²SCAN left them after a search in PBEsol, and corrected for its size", "program": "VASP 6.6.1, with our DFT code for the band gap and the permittivities, and pydefect 0.10.1 for the correction"}, "notes": ["Charges from +1 to −1 were calculated, in a supercell of 64 atoms whose images lie 10.5 Å apart. There, at one mean-value k-point, away from Γ, VASP relaxed nine defect structures with PBEsol, and then, with r²SCAN, the best at each charge that the defect held. A relaxation stops, often at its first step in the second functional, once it is predicted to gain under 4 meV more in the first or 8 meV in the second, and that gain is counted. One that runs out of steps may have up to 50 meV left. The size correction (after Kumagai and Oba) uses a static permittivity of 10.1 to 12.8 by axis.", "Each charge's spin was chosen at a k-point that splits degenerate levels, and in PBEsol unless another came close there, so a higher one may be the true one. Only the nearest neighbours are listed, so longer bonds may be left out.", "The remaining notes are on the crystal's structure and ground state.", "The gap of an oxide of Zn, Cd, In or tetravalent Sn in r²SCAN is often half the real one."], "caution": "Some of these results are doubtful; see the notes after them.", "values": {"host_band_gap_eV": 1.65, "stable_charges": [1, 0, -1], "transition_levels": [{"charges": "+1/0", "above_valence_band_eV": 0.44, "below_conduction_band_eV": 1.21}, {"charges": "0/-1", "above_valence_band_eV": 1.2, "below_conduction_band_eV": 0.45}]}, "structure": {"cell": {"a": 5.803, "b": 6.92, "c": 5.347}, "sites": [["Cd", "4a", 0.0711, 0.1448, 0], ["Ga", "4a", 0.0909, 0.6051, 0.0097], ["O", "4a", 0.0479, 0.1516, 0.4268], ["N", "4a", 0.1042, 0.5937, 0.3694]], "relaxed_in": "r²SCAN", "starting_structure": "a calculated one from the Open Quantum Materials Database"}, "ground_state": {"method": "r²SCAN", "program": "our DFT code", "energy_above_hull_meV_per_atom": 51, "magnetic_order": "none"}, "notes_on_the_results": {"notes": ["VASP then ran HSE06 on four of the defect's structures and on the perfect cell, with the atoms held. Those are the states that were stable in r²SCAN or might become so, and the hybrid hasn't tested any other charge. The valence-band top is the perfect cell's highest level, moved by r²SCAN's step from its k-point to the true top, and the gap of 1.7 eV is HSE06's by our DFT code.", "As the Fermi level rises through the gap, the defect's charge goes from +1 to 0, then −1. (+1/0) lies 0.44 eV above the valence-band top and 1.21 eV below the conduction-band bottom. (0/−1) lies 1.20 eV above the valence-band top and 0.45 eV below the conduction-band bottom.", "Counting from the valence-band top, the study from r²SCAN's energies, in the same gap, has (+1/0) at 0.62 eV; (0/−1) at 1.26 eV. Not all of that study's levels are settled.", "At a charge of −1, it has 3 Ga at 1.93 Å and 1 Cd at 2.16 Å, where N had 3 Ga at 1.93 Å and 1 Cd at 2.19 Å. At a charge of 0, with one unpaired electron and 46% of the atoms' spin on one C, it has 3 Ga at 1.95 to 1.98 Å and 1 Cd at 2.25 Å, where N had 3 Ga at 1.93 Å and 1 Cd at 2.19 Å. At a charge of +1, with two unpaired electrons and 41% of the atoms' spin on one C, it has 3 Ga at 1.98 to 2.03 Å and 1 Cd at 2.31 Å, where N had 3 Ga at 1.93 Å and 1 Cd at 2.19 Å.", "At a charge of +1, HSE06 leaves a force of 0.7 eV/Å, net of any in the perfect cell, on an atom, so that state might gain up to some tenths of an eV by relaxing."], "on_the_method": {"known_error": "Only two deep acceptors' levels were checked, which were 0.06 and 0.13 eV deeper than measured."}}, "run_times": {"this_property": ["Our DFT code, r²SCAN single point (16 atoms, 48 k-points): 13 s on 4 vCPUs (Intel Xeon 6975P-C).", "Our DFT code, HSE06 single point (16 atoms, 90 k-points): 99 s on 16 vCPUs (AMD EPYC).", "Our DFT code, r²SCAN single point with band energies (16 atoms, 108 k-points, bands at 4 k-points): 3 s on one H100 GPU.", "Our DFT code, r²SCAN DFPT Γ-point phonons, permittivity and Born charges with their ground state (16 atoms, 120 k-points, 1,188-point k-mesh for the density and further k-points of its own for the field's response): 8.2 min on 16 vCPUs (AMD EPYC).", "pydefect, finite-size charge corrections, 16 runs: 2 to 3 s each on 4 vCPUs, summing to 38 s.", "Its runs, timed or not, include those on the perfect crystal, and the semilocal search for the defect's structures."]}}